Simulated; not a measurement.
{"formula": "LaPtGe3", "space_group": "I4mm", "property": "relaxed structure and formation energy", "method": {"name": "r²SCAN", "program": "dft", "known_error": "On alloys and other crystals with few anions or none in our tests, it missed measured formation enthalpies by 0.05 eV per atom and volumes by 1.5% on average. Its competing phases and elements may have used any of our builds. Put on one zero, their energies agreed within 0.13 meV per atom in nine of ten, but about one magnetic run in fifty ended in another state."}, "notes": ["A learned potential took the relaxation's first steps, and DFT finished it. No distortion of lower symmetry was looked for, except any that an order of spins or orbitals brings, so the crystal may be unstable against one.", "The values with spin–orbit coupling rest on a further run, with no atom moved. All the others leave it out.", "The hull is built from a list of measured and predicted phases of these elements, in the same method. Most of those were relaxed by a learned potential and then loosely by DFT, which in a few left the potential's cell as it was.", "In our tests the cohesive energies of 22 transition metals missed by 0.4 eV per atom on average, and a compound carries its elements' errors in proportion.", "The states at the Fermi level are averaged over about 0.1 eV.", "A label such as Ge1 counts that element's sites, in the structure's order.", "The formation energy is relative to double hcp La, fcc Pt and diamond Ge.", "Our list of phases has no other structure of this formula, so none was compared."], "values": {"formation_energy_eV_per_atom": -0.798, "energy_above_hull_meV_per_atom": 11, "cohesive_energy_eV_per_atom": 5.05, "band_gap_eV": 0.0, "states_at_fermi_level_per_eV_per_atom": 0.25, "unenhanced_sommerfeld_coefficient_mJ_per_K2_per_mol_of_atoms": 0.59, "density_g_per_cm3": 9.03, "volume_Å3_per_atom": 20.31, "magnetic_order": "none", "formation_energy_with_spin_orbit_eV_per_atom": -0.791, "band_gap_with_spin_orbit_eV": 0.0, "states_at_fermi_level_with_spin_orbit_per_eV_per_atom": 0.25, "dimensions_of_bonding": 3, "is_polar": true, "nearest_neighbours_Å": {"Pt–Ge": 2.47, "La–Ge": 3.27}, "neighbours": {"La": "12 Ge (4 at 3.27, 4 at 3.35 and 4 at 3.43 Å) and 5 Pt (1 at 3.40 and 4 at 3.55 Å) [1 more Ge at 3.98 Å]", "Pt": "5 Ge (1 at 2.47 and 4 at 2.50 Å) and 5 La (1 at 3.40 and 4 at 3.55 Å)", "Ge1": "1 Pt at 2.47 Å, 4 Ge at 2.67 Å and 4 La at 3.35 Å [1 more La at 3.98 Å]", "Ge2": "2 Pt at 2.50 Å, 2 Ge at 2.67 Å and 4 La (2 at 3.27 and 2 at 3.43 Å) [4 more Ge at 3.21 Å]"}, "lowest_mixture_of_other_formulas": [{"formula": "LaPtGe2", "space_group": "Cmcm", "share_of_atoms": 0.8, "formation_energy_eV_per_atom": -1.011, "structure_is_by_analogy": true}, {"formula": "Ge", "share_of_atoms": 0.2}], "energy_above_that_mixture_meV_per_atom": 11}, "structure": {"cell": {"a": 4.541, "c": 9.847}, "sites": [["La", "2a", 0, 0, 0], ["Pt", "2a", 0, 0, 0.3454], ["Ge", "2a", 0, 0, 0.5958], ["Ge", "4b", 0, 0.5, 0.2387]], "relaxed_in": "r²SCAN", "before_relaxation": {"source": "a calculated one from the Alexandria database", "space_group": "I4mm", "cell": {"a": 4.562, "c": 9.944}, "sites": [["La", "2a", 0, 0, 0], ["Pt", "2a", 0, 0, 0.3461], ["Ge", "2a", 0, 0, 0.5946], ["Ge", "4b", 0, 0.5, 0.2378]]}}, "notes_on_the_results": {"notes": ["The relaxed crystal is itself among the listed phases, one built by analogy with a form of LaNiGe₃.", "No lower state came from starting with parallel spins."]}, "run_times": {"relaxation_and_ground_state": ["The learned potential PET-MAD, first guess at the structure, which DFT may not use (5 atoms): 12 s on 4 vCPUs (AMD EPYC).", "r²SCAN single point, 5 runs (5 atoms): from 7 s (5×5×5 k-mesh, spin-polarised) to 10 s (864 k-points) on 4 vCPUs (AMD EPYC), summing to 43 s.", "r²SCAN relaxation, 2 runs (5 atoms, 5 steps): 16 s (400 k-points) and 20 s (864 k-points) on 4 vCPUs (AMD EPYC).", "r²SCAN single point with band energies (5 atoms, 432 k-points, bands at 199 k-points): 16 s on 4 vCPUs (AMD EPYC).", "r²SCAN single point with density of states (5 atoms, 243 k-points, 1,944-point k-mesh for the density of states): 15 s on 4 vCPUs (AMD EPYC).", "r²SCAN+SOC single point with density of states (5 atoms, 243 k-points, 1,944-point k-mesh for the density of states): 16 s on 16 vCPUs (AMD EPYC).", "Together these used 12 vCPU-minutes."]}}